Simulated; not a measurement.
{"formula": "C9H10CuN6O", "space_group": "P-1", "property": "electric field gradients and quadrupole couplings", "method": {"name": "r²SCAN+rVV10", "program": "dft", "known_error": "In our tests on 74 crystals, none a known magnet or with a U, 83 quadrupole couplings lay typically 10% from the measured ones, but small ones can be far off, and in four salts with nearly degenerate d orbitals Fe's Mössbauer splittings were mostly 1.6 to 3 times too large."}, "notes": ["The gradients are for atoms at rest. Vzz is the tensor's principal value of largest size. A coupling is the size of eQVzz/h, for the isotope's tabulated quadrupole moment Q (Stone, IAEA, INDC(NDS)-0833, 2021). A site's number counts its element's sites in the structure's order.", "The gradients are those of the magnetic state, whose order, uneven filling of the orbitals or slight distortion can give a site a gradient or an asymmetry that the structure's symmetry forbids. Where it makes a site's atoms differ, the largest is given. An NQR line leaves out the hyperfine field of that order, which would split it.", "Our tests had no ²H, and no ¹⁴N in a molecule. Where water or a CH₃, NH₃ or NH₄ group turns, a measured coupling is an average, and can be far smaller.", "The remaining notes are on the crystal's structure and ground state.", "r²SCAN makes azides too stable beside N₂. So an azide can seem stable though the real one would release energy by giving off N₂.", "r²SCAN binds monovalent Cu in oxides too weakly against divalent Cu and the metal, by about 0.1 eV for each Cu atom in our test against measurement. So it makes Cu₂O unstable against CuO and Cu, though the real one is stable.", "Without a U, the gap in r²SCAN+rVV10 of a compound with moments on an open d shell can be several times too narrow.", "r²SCAN+rVV10 can choose the wrong magnetic order, or give one to a crystal that really has none."], "caution": "Some of these results are doubtful; see the notes after them.", "structure": {"cell": {"a": 7.058, "b": 8.732, "c": 9.684, "alpha": 65.44, "beta": 70.66, "gamma": 80.3}, "sites": [["Cu", "2i", 0.1687, 0.0652, 0.0315], ["C", "2i", 0.0193, 0.5941, 0.7515], ["C", "2i", 0.0797, 0.3084, 0.1473], ["C", "2i", 0.306, 0.9662, 0.4182], ["C", "2i", 0.3383, 0.8318, 0.3709], ["C", "2i", 0.4239, 0.8957, 0.8099], ["C", "2i", 0.4219, 0.5466, 0.2566], ["C", "2i", 0.427, 0.1043, 0.3266], ["C", "2i", 0.4612, 0.2983, 0.8228], ["C", "2i", 0.4911, 0.8387, 0.2341], ["O", "2i", 0.014, 0.1629, 0.1876], ["N", "2i", 0.0485, 0.8457, 0.1323], ["N", "2i", 0.0456, 0.2093, 0.7296], ["N", "2i", 0.1373, 0.27, 0.5982], ["N", "2i", 0.2352, 0.378, 0.0217], ["N", "2i", 0.3073, 0.2698, 0.9478], ["N", "2i", 0.3927, 0.0248, 0.855], ["H", "2i", 0.0291, 0.352, 0.3562], ["H", "2i", 0.0215, 0.5372, 0.1851], ["H", "2i", 0.1816, 0.6033, 0.7172], ["H", "2i", 0.1897, 0.9623, 0.5261], ["H", "2i", 0.2471, 0.7221, 0.4388], ["H", "2i", 0.2619, 0.5746, 0.2979], ["H", "2i", 0.3259, 0.7905, 0.8858], ["H", "2i", 0.4059, 0.2102, 0.3611], ["H", "2i", 0.4663, 0.4594, 0.3618], ["H", "2i", 0.4473, 0.4846, 0.1746]], "relaxed_in": "r²SCAN+rVV10", "starting_structure": "a measured one from the Crystallography Open Database"}, "values": {"sites": {"Cu": {"Vzz_1e21_V_per_m2": -6.03, "asymmetry": 0.4, "Vzz_axis": "at 86° to its shortest bond (to N)", "isotope": "63Cu", "quadrupole_coupling_size_MHz": 32.1, "highest_NQR_line_MHz": 16.5}, "C1": {"Vzz_1e21_V_per_m2": 0.83, "asymmetry": 0.61}, "C2": {"Vzz_1e21_V_per_m2": 3.57, "asymmetry": 0.77}, "C3": {"Vzz_1e21_V_per_m2": 4.13, "asymmetry": 0.05}, "C4": {"Vzz_1e21_V_per_m2": 2.84, "asymmetry": 0.15}, "C5": {"Vzz_1e21_V_per_m2": 3.33, "asymmetry": 0.81}, "C6": {"Vzz_1e21_V_per_m2": 1.03, "asymmetry": 0.85}, "C7": {"Vzz_1e21_V_per_m2": 2.97, "asymmetry": 0.1}, "C8": {"Vzz_1e21_V_per_m2": 2.19, "asymmetry": 0.57}, "C9": {"Vzz_1e21_V_per_m2": -2.45, "asymmetry": 0.92}, "O": {"Vzz_1e21_V_per_m2": 10.6, "asymmetry": 0.7, "isotope": "17O", "quadrupole_coupling_size_MHz": 6.59, "highest_NQR_line_MHz": 1.83}, "N1": {"Vzz_1e21_V_per_m2": 6.53, "asymmetry": 0.18, "isotope": "14N", "quadrupole_coupling_size_MHz": 3.23, "highest_NQR_line_MHz": 2.56}, "N2": {"Vzz_1e21_V_per_m2": -0.99, "asymmetry": 0.53, "isotope": "14N", "quadrupole_coupling_size_MHz": 0.491, "highest_NQR_line_MHz": 0.433}, "N3": {"Vzz_1e21_V_per_m2": -1.7, "asymmetry": 0.34, "isotope": "14N", "quadrupole_coupling_size_MHz": 0.839, "highest_NQR_line_MHz": 0.701}, "N4": {"Vzz_1e21_V_per_m2": 8.42, "asymmetry": 0.71, "isotope": "14N", "quadrupole_coupling_size_MHz": 4.16, "highest_NQR_line_MHz": 3.86}, "N5": {"Vzz_1e21_V_per_m2": -6.21, "asymmetry": 0.29, "isotope": "14N", "quadrupole_coupling_size_MHz": 3.07, "highest_NQR_line_MHz": 2.52}, "N6": {"Vzz_1e21_V_per_m2": -5.58, "asymmetry": 0.1, "isotope": "14N", "quadrupole_coupling_size_MHz": 2.76, "highest_NQR_line_MHz": 2.14}, "H1": {"Vzz_1e21_V_per_m2": 2.68, "asymmetry": 0.02, "isotope": "2H", "quadrupole_coupling_size_MHz": 0.185, "highest_NQR_line_MHz": 0.14}, "H2": {"Vzz_1e21_V_per_m2": 2.79, "asymmetry": 0.03, "isotope": "2H", "quadrupole_coupling_size_MHz": 0.193, "highest_NQR_line_MHz": 0.146}, "H3": {"Vzz_1e21_V_per_m2": 2.86, "asymmetry": 0.03, "isotope": "2H", "quadrupole_coupling_size_MHz": 0.198, "highest_NQR_line_MHz": 0.149}, "H4": {"Vzz_1e21_V_per_m2": 2.72, "asymmetry": 0.04, "isotope": "2H", "quadrupole_coupling_size_MHz": 0.188, "highest_NQR_line_MHz": 0.143}, "H5": {"Vzz_1e21_V_per_m2": 2.88, "asymmetry": 0.07, "isotope": "2H", "quadrupole_coupling_size_MHz": 0.199, "highest_NQR_line_MHz": 0.152}, "H6": {"Vzz_1e21_V_per_m2": 2.83, "asymmetry": 0.04, "isotope": "2H", "quadrupole_coupling_size_MHz": 0.196, "highest_NQR_line_MHz": 0.149}, "H7": {"Vzz_1e21_V_per_m2": 2.74, "asymmetry": 0.07, "isotope": "2H", "quadrupole_coupling_size_MHz": 0.19, "highest_NQR_line_MHz": 0.146}, "H8": {"Vzz_1e21_V_per_m2": 2.9, "asymmetry": 0.05, "isotope": "2H", "quadrupole_coupling_size_MHz": 0.2, "highest_NQR_line_MHz": 0.153}, "H9": {"Vzz_1e21_V_per_m2": 2.75, "asymmetry": 0.03, "isotope": "2H", "quadrupole_coupling_size_MHz": 0.19, "highest_NQR_line_MHz": 0.144}, "H10": {"Vzz_1e21_V_per_m2": 2.74, "asymmetry": 0.04, "isotope": "2H", "quadrupole_coupling_size_MHz": 0.19, "highest_NQR_line_MHz": 0.144}}}, "ground_state": {"method": "r²SCAN+rVV10", "program": "dft", "energy_above_hull_meV_per_atom": 276, "magnetic_order": "ferromagnetic", "kind_of_order_is_decided_in_this_method": false}, "notes_on_the_results": {"notes": ["By Löwdin's projections, Cu's d orbitals hold 9.33 electrons, and dxy + dx²−y² − (dxz + dyz)/2 − dz² is −0.50, with z along the axis of Vzz. These counts move charge from anions to cations, so they compare only between sites with like neighbours, and to about 0.03 electron. A positive imbalance makes Vzz more positive, but uneven p orbitals, which aren't counted, often outweigh it.", "Where the asymmetry is near 1, Vzz's sign and axis say little.", "The remaining notes are on the crystal's structure and ground state.", "Its volume ends 10% smaller and its cell's a ends 7% shorter than in the measured structure from which it began. The calculation leaves out thermal and zero-point expansion.", "The magnetic order is undecided, since the lowest states are too close to rank with confidence."]}, "run_times": {"this_property": ["r²SCAN+rVV10 single point with electric field gradients (54 atoms, 96 k-points, spin-polarised): 78 s on 16 vCPUs (AMD EPYC).", "r²SCAN+rVV10 single point (54 atoms, 96 k-points, spin-polarised): 88 s on 16 vCPUs (AMD EPYC).", "Together these used 44 vCPU-minutes."]}}